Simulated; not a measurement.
{"material": "amorphous Al₆₇Y₃₃ oxide", "nominal_atomic_percent": {"Al": 26.8, "O": 60.0, "Y": 13.2}, "how_its_cells_were_made": "The learned potential PET-MAD-S 1.6 cooled 6 melts of about 100 atoms (starting temperature 3500 to 3900 K) at 78 to 85 K/ps, with its pressure corrected to DFT's, to 45% of their starting temperature, and then to 300 K in a few ps. VASP, in r²SCAN+rVV10 without spin, then relaxed each glass's atoms and volume at 0 K. Springs kept the hot anions from pairing. So fast a quench leaves more disorder than a real glass has, and the composition may really crystallise or unmix.", "cell": "Number 1 of 6. One cell's values scatter about the glass's.", "atoms_in_the_cell": {"Al": 27, "O": 60, "Y": 13}, "structure": {"method": "A learned potential's quench, last relaxed in r²SCAN+rVV10 by our DFT code.", "cubic_cell_side_angstrom": 10.619, "positions_angstrom": {"Al": [[8.21, 1.51, 2.79], [1.27, 6.79, 5.72], [0.99, 4.88, 10.38], [6.84, 4.45, 8.38], [0.71, 8.97, 3.3], [3.73, 4.63, 6.4], [10.25, 1.02, 4.33], [4.8, 7.05, 8.05], [6.88, 3.18, 0.95], [5.76, 0.5, 1.59], [7.19, 8.77, 8.69], [3.74, 2.43, 4.69], [3.62, 6.1, 1.35], [4.59, 9.83, 9.81], [4.51, 5.55, 3.9], [3.68, 4.9, 9.36], [7.69, 4.83, 3.28], [1.44, 10.13, 0.11], [8.7, 7.56, 2.98], [9.58, 3.57, 8.44], [9.63, 4.9, 6.05], [5.04, 0.03, 6.13], [3.45, 8.42, 5.09], [9.94, 0.3, 8.71], [1.12, 3.34, 5.79], [1.99, 7.51, 9.87], [2.87, 0.08, 2.88]], "O": [[8.05, 4.73, 5.21], [1.06, 3.96, 1.4], [2.81, 2.9, 6.14], [6.23, 5.91, 3.73], [3.48, 0.23, 6.91], [9.88, 8.62, 2.29], [0.04, 3.8, 7.1], [8.51, 4.93, 7.84], [5.4, 2.21, 1.33], [0.66, 8.67, 9.78], [0.8, 6.2, 9.2], [10.01, 9.64, 7.38], [7.73, 8.06, 7.19], [5.39, 8.65, 8.63], [5.08, 9.07, 5.33], [7.82, 8.09, 4.43], [3.4, 6.64, 9.01], [1.99, 6.42, 0.76], [4.47, 10.25, 2.39], [4.66, 0.89, 9.25], [8.08, 7.77, 9.86], [4.18, 4.04, 7.98], [7.42, 7.85, 1.81], [9.09, 1.9, 8.52], [3.93, 7.21, 3.94], [8.13, 1.89, 0.96], [10.01, 1.49, 2.69], [6.06, 10.03, 0.22], [10.13, 3.97, 10.02], [6.67, 0.33, 6.78], [8.52, 1.13, 4.72], [0.76, 1.64, 5.43], [7.2, 0.04, 2.55], [10.27, 0.15, 10.52], [6.84, 3.52, 9.84], [6.58, 3.11, 7.32], [4.84, 7.32, 1.34], [4.62, 4.04, 4.89], [2.92, 1.86, 3.23], [1.05, 0.82, 8.32], [2.09, 1.28, 0.3], [9.16, 5.87, 3.01], [4.77, 6.27, 6.45], [2.48, 9.72, 4.31], [2.26, 8.09, 6.38], [2.19, 5.29, 5.79], [10.25, 6.56, 6.35], [1.04, 7.34, 4.01], [5.07, 1.36, 4.94], [1.57, 9.88, 1.97], [2.34, 3.85, 9.77], [7.25, 4.79, 1.52], [7.41, 3.04, 3.26], [8.11, 10.22, 9.1], [6.09, 6.01, 8.71], [3.36, 4.96, 2.69], [4.45, 4.89, 0.31], [10.47, 9.9, 4.61], [0.07, 4.24, 4.65], [3.0, 9.18, 10.19]], "Y": [[6.56, 6.41, 0.34], [3.21, 2.98, 1.25], [0.74, 5.4, 2.97], [9.87, 7.49, 8.43], [2.92, 1.88, 8.43], [10.45, 2.18, 0.66], [5.7, 8.45, 3.05], [6.83, 1.45, 8.82], [1.4, 10.27, 6.44], [6.95, 6.56, 5.81], [8.41, 9.72, 5.83], [6.9, 2.48, 5.38], [8.44, 9.59, 0.72]]}}, "density": {"method": "The volume that VASP's r²SCAN+rVV10 gave after the learned potential's quench.", "known_error": "It was 4% from the measured density (root mean square) in 45 oxide glasses and dense films.", "g_per_cm3": 3.94}, "thermal_conductivity": {"method": "Calculated by the harmonic theory of Allen and Feldman, in r²SCAN+rVV10 without spin, by our plane-wave PAW DFT code. That relaxed the cell's atoms again at its volume, to 0.003 eV/Å, and found its force constants by perturbation theory, at 500 eV and Γ. They were interpolated to 4×4×4 wavevectors, with the long-ranged forces of the Born charges. A mode's diffusivity sums its couplings to the others by the heat flux, and we gave that sum's delta function a Gaussian's standard deviation of 1.3 meV, which is four spacings of the lower half of the modes. The modes have Bose–Einstein statistics, and the structure is frozen at every temperature. Anharmonicity, the long free paths of sound waves, any electrons' heat and a film's interfaces are left out.", "known_error": "It usually reads low, and it failed its check on films. For about 55 bulk oxide glasses at room temperature, it gave a median 0.8 of the measured value, and 0.65 to 1.1 for eight in ten. About a quarter of those were measured as diffusivities, which we multiplied by our own heat capacities. For 19 oxide and nitride films the median was 0.8 too, but that range was 0.5 to 1.6, and it predicted the changes between one laboratory's films no better than assuming none. In–Zn and In–Ga–Zn oxides read 0.45 to 0.75, and no oxide of Hf or Zr could be checked. Other temperatures are nearly unchecked, and the cold values can be much lower still, as Si₃N₄'s was at 100 K.", "cautions": ["Some of these results are doubtful; see the notes after them."], "at_300_k_w_per_m_k": 1.09, "along_x_y_and_z_at_300_k_w_per_m_k": [1.08, 1.17, 1.03], "by_temperature_w_per_m_k": {"100 K": 0.494, "150 K": 0.716, "200 K": 0.882, "250 K": 1.0, "300 K": 1.09, "400 K": 1.21, "500 K": 1.27, "600 K": 1.31}, "notes_on_the_results": {"cautions": ["In this cell, some interpolated modes away from Γ are imaginary, and are left out.", "In this cell, halving or doubling the Gaussian changes the value at 300 K by 12%.", "In this cell, halving or doubling the Gaussian changes the value at 100 K by 26%."]}}, "dielectric_response": {"method": "Perturbation theory in r²SCAN+rVV10 by our DFT code, on a shifted 2×2×2 mesh, with the ions' part from the harmonic modes at Γ. One soft mode can dominate that part in a cell.", "known_error": "These weren't themselves checked against measurements. In 356 oxide cells both constants were a median 2% above those of a method in VASP, whose static constant erred by about 25% against measured oxides. That one was 1.6 to 1.8 times too high for five of nine films with much La or Zr, and only 0.4 to 0.6 of the four highest measured constants, those of Nb₂O₅, SrTa₂O₆, LaLuO₃ and a bismuth borate.", "electronic_dielectric_constant": 3.19, "static_dielectric_constant": 11.7, "mean_born_charges_e": {"Al": 2.73, "O": -2.02, "Y": 3.63}}, "run_times": ["r²SCAN+rVV10 relaxation, perturbation theory with a field and Allen–Feldman sums in our DFT code (100 atoms): 382 s on 16 vCPUs (AMD EPYC)."]}